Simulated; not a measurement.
{"formula": "Sc2ZrRu", "space_group": "Imm2", "property": "Bader charges", "method": {"name": "r²SCAN, with Bader's analysis of the density", "program": "our DFT code", "known_error": "In our tests on over 100 crystals, our DFT code's and VASP's mean charges of an element differed by 0.01 e in the median, and by about 0.3 e at most, in perchlorates, where our DFT code's match a calculation with all the electrons."}, "notes": ["Sites are numbered by element in the order of the structure's list, and are given only where an element's atoms differ by 0.05 e or more.", "A Bader charge is not an oxidation state: in a salt it's usually smaller, and in an alloy it also counts how the atoms share the space.", "Our own script averages the atoms' charges, and gives any maximum of the density on a bond between two like atoms of a non-metal or metalloid to those atoms.", "Electrons between the atoms, as in an electride, count as an atom's unless the density has a maximum there."], "values": {"mean_charges_e": {"Sc": 1.26, "Zr": 0.04, "Ru": -2.56}, "charges_of_unlike_sites_e": {"Sc1": 1.15, "Sc2": 1.36}, "mean_basin_volumes_Å3": {"Sc": 13.1, "Zr": 24.0, "Ru": 31.2}}, "structure": {"cell": {"a": 3.354, "b": 4.923, "c": 9.862}, "sites": [["Sc", "2a", 0, 0, 0], ["Sc", "2b", 0, 0.5, 0.2057], ["Zr", "2a", 0, 0, 0.4132], ["Ru", "2b", 0, 0.5, 0.7103]], "relaxed_in": "r²SCAN", "starting_structure": "a calculated one from the Alexandria database"}, "ground_state": {"method": "r²SCAN", "program": "our DFT code", "energy_above_hull_meV_per_atom": 19, "magnetic_order": "none"}, "run_times": {"this_property": ["Our DFT code, r²SCAN single point with Bader charges (4 atoms, 2,560 k-points): 34 s on 4 vCPUs (AMD EPYC)."]}}